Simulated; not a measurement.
{"formula": "RbLi2SbI6", "space_group": "R-3", "property": "Mössbauer parameters", "of": {"nucleus": "121Sb"}, "method": {"name": "r²SCAN+rVV10", "program": "dft", "known_error": "In our tests its isomer shifts missed 16 measured ones by 0.5 mm/s on average, and its quadrupole couplings missed 83 measured ones of various elements, three of them Sb's, by 10% in the median."}, "notes": ["The parameters are for atoms at rest. Velocities are for the γ ray of 37.13 keV. The coupling is eQVzz, for the ground level's tabulated quadrupole moment Q of −543 mb (Stone, IAEA, INDC(NDS)-0833, 2021).", "The isomer shift is against InSb, from the density at the nucleus by a straight line that is fitted to the measured shifts of 16 sites. In our tests that line put InSb itself at +0.47 mm/s, and not at zero. How well it ranks similar crystals hasn't been tested.", "Spin–orbit coupling is left out, which can move the gradients at and beside Sb and I. In our tests it moved some heavy elements' by next to nothing, and Bi's in Bi₂Se₃ by over half.", "The remaining notes are on the crystal's structure and ground state.", "The gap of a halide in r²SCAN+rVV10 is typically 25 to 35% too narrow, by our tests.", "With spin–orbit coupling a gap in r²SCAN+rVV10 is usually too narrow, so it needn't be nearer the real one than the gap without."], "structure": {"cell": {"a": 7.439, "c": 25.842}, "sites": [["Rb", "3a", 0, 0, 0], ["Li", "6c", 0, 0, 0.1669], ["Sb", "3b", 0, 0, 0.5], ["I", "18f", -0.002, 0.3252, 0.7673]], "relaxed_in": "r²SCAN+rVV10", "starting_structure": "a calculated one from the Alexandria database"}, "values": {"sites": {"Sb": {"isomer_shift_mm_per_s": -8.63, "quadrupole_coupling_mm_per_s": 0.2, "Vzz_1e21_V_per_m2": -0.46, "asymmetry": 0, "Vzz_axis": "along c"}}}, "ground_state": {"method": "r²SCAN+rVV10", "program": "dft", "energy_above_hull_meV_per_atom": 33, "magnetic_order": "none"}, "notes_on_the_results": {"notes": ["By Löwdin's projections, Sb's valence shell holds 1.98 s and 2.39 p electrons, of which the p orbital along the axis of Vzz holds 0.80 electrons, and the two across it 0.80 each on average. These counts move charge from anions to cations, so they compare only between sites with like neighbours, and to about 0.03 electron. In our tests an imbalance of under 0.2 electron followed the gradient poorly. In a few test crystals an s electron was worth about −19 mm/s of shift, and a p electron +1."]}, "run_times": {"this_property": ["r²SCAN+rVV10 single point with electric field gradients (10 atoms, 100 k-points): 25 s on 4 vCPUs (Intel Xeon).", "r²SCAN+rVV10 single point (10 atoms, 100 k-points): 33 s on 4 vCPUs (Intel Xeon).", "Together these used 3.9 vCPU-minutes."]}}